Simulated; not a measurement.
{"formula": "Li2Y2USe6", "space_group": "C2/m", "property": "orbital make-up of the electronic states", "method": {"name": "r²SCAN+rVV10, with Löwdin's projections of the states", "program": "our DFT code", "known_error": "In our tests on 61 crystals, our DFT code and VASP agreed within 0.05 eV on a centre and 1 point on a share nine times in ten, but another choice of orbitals often changes a share by 10 to 60% of itself, and typically moves a centre by 0.1 eV, or by 0.3 for an early metal's d and 0.7 for a metal's p."}, "notes": ["Our DFT code projects the states on free atoms' orbitals, made orthogonal by Löwdin's method, and our own script averages over energy, so counts and shares are approximate.", "A shell's centre is the mean energy of the middle 80% of its filled states, over all its element's atoms, and its marks are the means around their 10% and 90% points. Its count includes its share of the bonds, so a formally empty shell has one too.", "In reality the 5f states of U are much changed by spin–orbit coupling and by correlation, which are left out, so their figures are only a rough guide.", "The shares of the highest filled and the lowest empty state are means over any states that are degenerate with them. Those within 0.3 eV can differ, since a flatter band nearby can outweigh that state.", "The rest of the states lies in shells that aren't named, such as most elements' outer s, or in no orbital, as between the atoms. Most metals' empty p shells aren't projected on, so their neighbours' counts and shares take in part of that weight.", "The d shells of Y and U are wide enough to take in part of the neighbours' states, so their weight in the filled states can be too high.", "These states are calculated without spin–orbit coupling, which would split Se 4p.", "The remaining notes are on the crystal's structure and ground state.", "A partly filled 5f shell has several states in r²SCAN, and a calculation can end in one that is up to 0.1 eV per atom above the lowest, with another gap and another ranking of the magnetic orders.", "The ground state's moments on uranium are the spins alone, without the orbital moments that spin–orbit coupling brings. The real moments on uranium, and their order, may be quite different, or they may vanish.", "r²SCAN puts the filled 5f levels of uranium too high and the empty ones too low, so the real gap may be much wider than r²SCAN's.", "With spin–orbit coupling a gap in r²SCAN+rVV10 is usually too narrow, so it needn't be nearer the real one than the gap without.", "r²SCAN+rVV10 can choose the wrong magnetic order, or give one to a crystal that really has none."], "caution": "The crystal's structure or ground state is in some doubt; see the notes after the results.", "values": {"filled_shells": {"Y 4d": {"electrons_per_atom": 1.8, "centre_eV": null, "lower_mark_eV": null, "upper_mark_eV": -1.6}, "U 6d": {"electrons_per_atom": 2.4, "centre_eV": null, "lower_mark_eV": null, "upper_mark_eV": -2.0}, "U 5f": {"electrons_per_atom": 2.9, "centre_eV": -0.6, "lower_mark_eV": -2.1, "upper_mark_eV": 0.0}, "Se 4p": {"electrons_per_atom": 4.7, "centre_eV": -2.41, "lower_mark_eV": -3.7, "upper_mark_eV": -1.3}}, "shares_within_0.3_eV_of_the_valence_band_top_percent": {"U 5f": 85, "Se 4p": 11, "Y 4d": 2, "the rest": 1}, "shares_within_0.3_eV_of_the_conduction_band_bottom_percent": {"U 5f": 77, "Se 4p": 12, "Y 4d": 8, "the rest": 2}, "shares_of_the_highest_filled_state_percent": {"U 5f": 86, "Se 4p": 12, "Y 4d": 1, "the rest": 1}, "shares_of_the_lowest_empty_state_percent": {"U 5f": 77, "Y 4d": 13, "Se 4p": 7, "the rest": 3}}, "structure": {"cell": {"a": 7.076, "b": 12.274, "c": 6.794, "beta": 110.14}, "sites": [["Li", "4g", 0, 0.1696, 0], ["Y", "4h", 0, 0.3343, 0.5], ["U", "2c", 0, 0, 0.5], ["Se", "4i", 0.2445, 0, 0.2498], ["Se", "8j", 0.2462, 0.1679, 0.7506]], "relaxed_in": "r²SCAN+rVV10", "starting_structure": "a calculated one from the Alexandria database"}, "ground_state": {"method": "r²SCAN+rVV10", "program": "our DFT code", "energy_above_hull_meV_per_atom": 27, "magnetic_order": "antiferromagnetic"}, "notes_on_the_results": {"notes": ["Part of Y 4d lies far down, among the s bands, which pull its lower mark down to −11.1 eV, and can pull its centre too, which comes out at −3.36 eV, so neither is given as a value.", "Part of U 6d lies far down, among the s bands, which pull its lower mark down to −12.5 eV, and can pull its centre too, which comes out at −4.18 eV, so neither is given as a value.", "Energies are from the valence-band top, and states are counted down to −12 eV, or −17 for Y 4d, U 6d and Se 4p. A shell may have gaps between its marks, so its centre is a mean and needn't be a level. Weight in a distant band can pull a mark far out, and the centre too.", "The remaining notes are on the crystal's structure and ground state.", "In its magnetic order, a distortion strains the crystal by up to 0.3%, which is averaged out in the structure that is given.", "The ground state's band edges weren't searched for again with spin–orbit coupling, so its gap with that may be too wide."]}, "run_times": {"this_property": ["Our DFT code, r²SCAN+rVV10 single point with density of states (22 atoms, 75 k-points, 360-point k-mesh for the density of states, spin-polarised): 20 min on 16 vCPUs (Intel Xeon)."]}}